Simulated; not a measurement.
{"formula": "RbPbSbBr6", "space_group": "P312", "property": "relaxed structure and formation energy", "method": {"name": "r²SCAN+rVV10", "program": "dft"}, "notes": ["A learned potential took the relaxation's first steps, and DFT finished it. No distortion of lower symmetry was looked for, except any that an order of spins or orbitals brings, so the crystal may be unstable against one.", "The values with spin–orbit coupling rest on a further run, with no atom moved. All the others leave it out. In our tests on four compounds of Pb, formation energies lay 0.12 eV per atom below measured enthalpies on average without the coupling, and 0.03 below with it.", "The hull is built from a list of measured and predicted phases of these elements, in the same method. Most of those were relaxed by a learned potential and then loosely by DFT, which in a few left the potential's cell as it was.", "Without spin–orbit coupling, which lowers free atoms of Tl, Pb, Bi and Po, the cohesive energy is too high.", "The formation energy is relative to bcc Rb, fcc Pb, rhombohedral Sb and solid Br₂.", "Our list of phases has no other structure of this formula, so none was compared.", "Without spin–orbit coupling, the gap in r²SCAN+rVV10 of a halide of Tl or Pb is typically about 10% too narrow.", "With spin–orbit coupling a gap in r²SCAN+rVV10 is usually too narrow, so it needn't be nearer the real one than the gap without."], "values": {"formation_energy_eV_per_atom": -1.065, "energy_above_hull_meV_per_atom": 54, "cohesive_energy_eV_per_atom": 2.8, "band_gap_eV": 2.94, "gap_is_direct": true, "least_direct_gap_eV": 2.94, "density_g_per_cm3": 4.25, "volume_Å3_per_atom": 38.8, "magnetic_order": "none", "formation_energy_with_spin_orbit_eV_per_atom": -1.028, "band_gap_with_spin_orbit_eV": 2.62, "least_direct_gap_with_spin_orbit_eV": 2.62, "dimensions_of_bonding": 3, "is_polar": false, "nearest_neighbours_Å": {"Sb–Br": 2.82, "Pb–Br": 3.02, "Rb–Br": 3.37}, "neighbours": {"Rb": "6 Br at 3.37 Å [RbBr₆ octahedron, angles 84 to 93°]", "Pb": "6 Br at 3.02 Å [PbBr₆ octahedron, angles 80 to 98°]", "Sb": "6 Br at 2.82 Å [SbBr₆ octahedron, angles 87 to 98°]", "Br": "1 Sb at 2.82 Å, 1 Pb at 3.02 Å and 1 Rb at 3.37 Å"}, "lowest_mixture_of_other_formulas": [{"formula": "RbSb2Br7", "space_group": "P-1", "share_of_atoms": 0.556, "formation_energy_eV_per_atom": -0.956, "structure_is_by_analogy": true}, {"formula": "RbPb2Br5", "space_group": "I4/mcm", "share_of_atoms": 0.444, "formation_energy_eV_per_atom": -1.324, "structure_is_from": "the Materials Project"}], "energy_above_that_mixture_meV_per_atom": 54}, "structure": {"cell": {"a": 7.559, "c": 7.058}, "sites": [["Rb", "1a", 0, 0, 0], ["Pb", "1d", "1/3", "2/3", 0.5], ["Sb", "1f", "2/3", "1/3", 0.5], ["Br", "6l", 0.3839, 0.0208, 0.2609]], "relaxed_in": "r²SCAN+rVV10", "before_relaxation": {"source": "a calculated one from the Alexandria database", "space_group": "P312", "cell": {"a": 7.656, "c": 7.563}, "sites": [["Rb", "1a", 0, 0, 0], ["Pb", "1d", "1/3", "2/3", 0.5], ["Sb", "1f", "2/3", "1/3", 0.5], ["Br", "6l", 0.3814, 0.022, 0.2769]]}}, "notes_on_the_results": {"notes": ["Through its 6 Br, Pb shares edges with 3 Sb. Through its 6 Br, Sb shares edges with 3 Pb. That count leaves out Rb.", "No moments survive from a start with parallel spins.", "The band gap is direct, at A."], "on_the_method": {"known_error": "On compounds with a large volume per atom in our tests, it missed measured formation enthalpies by 0.06 eV per atom and volumes by 1.7% on average. Its competing phases and elements may have used any of our builds. Put on one zero, their energies agreed within 0.13 meV per atom in nine of ten, but about one magnetic run in fifty ended in another state."}}, "run_times": {"relaxation_and_ground_state": ["The learned potential PET-MAD, first guess at the structure, which DFT may not use (9 atoms): 13 s on 4 vCPUs (AMD EPYC).", "r²SCAN+rVV10 single point, 2 runs (9 atoms, 3×3×3 k-mesh): 13 s and 14 s (spin-polarised) on 4 vCPUs (Intel Xeon).", "r²SCAN+rVV10 relaxation (9 atoms, 3×3×3 k-mesh, 7 steps): 26 s on 4 vCPUs (Intel Xeon).", "r²SCAN+rVV10 relaxation (9 atoms, 150 k-points, 2 steps): 5 s on 16 vCPUs (AMD EPYC).", "r²SCAN+rVV10 single point with band energies, 2 runs (9 atoms, 36 k-points): 13 s (bands at 3 k-points) and 33 s (bands at 38 k-points) on 4 vCPUs (Intel Xeon).", "r²SCAN+rVV10+SOC single point with band energies, 2 runs (9 atoms, 3×3×3 k-mesh): 10 s (bands at 9 k-points) and 11 s (with a search for the band edges over many further k-points) on 16 vCPUs (AMD EPYC).", "Together these used 14 vCPU-minutes."]}}